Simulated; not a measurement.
{"formula": "In2AsSe", "space_group": "P4/mmm", "property": "electric field gradients and quadrupole couplings", "method": {"name": "r²SCAN", "program": "dft", "known_error": "In our tests on 74 crystals, 83 quadrupole couplings of various elements lay typically 10% from the measured ones, and within 25% four times in five, though small ones can be far off."}, "notes": ["The gradients are for atoms at rest. Vzz is the tensor's principal value of largest size. A coupling is the size of eQVzz/h, for the isotope's tabulated quadrupole moment Q (Stone, IAEA, INDC(NDS)-0833, 2021). A site's number counts its element's sites in the structure's order.", "Spin–orbit coupling is left out, which can move the gradients at and beside In. In our tests it moved some heavy elements' by next to nothing, and Bi's in Bi₂Se₃ by over half."], "caution": "Some of these results are doubtful; see the notes after them.", "values": {"sites": {"In1": {"Vzz_1e21_V_per_m2": -7.69, "asymmetry": 0.0, "isotope": "115In", "quadrupole_coupling_size_MHz": 143, "highest_NQR_line_MHz": 23.9}, "In2": {"Vzz_1e21_V_per_m2": 6.82, "asymmetry": 0.0, "isotope": "115In", "quadrupole_coupling_size_MHz": 127, "highest_NQR_line_MHz": 21.2}, "As": {"Vzz_1e21_V_per_m2": 3.66, "asymmetry": 0.0, "Vzz_axis": "along c (towards a neighbouring In)", "isotope": "75As", "quadrupole_coupling_size_MHz": 27.5, "highest_NQR_line_MHz": 13.8}, "Se": {"Vzz_1e21_V_per_m2": -1.96, "asymmetry": 0.0}}}, "structure": {"cell": {"a": 4.076, "c": 5.715}, "sites": [["In", "1a", 0, 0, 0], ["In", "1d", 0.5, 0.5, 0.5], ["As", "1b", 0, 0, 0.5], ["Se", "1c", 0.5, 0.5, 0]], "relaxed_in": "r²SCAN", "starting_structure": "a calculated one from the Alexandria database"}, "ground_state": {"method": "r²SCAN", "program": "dft", "energy_above_hull_meV_per_atom": 122, "magnetic_order": "none"}, "notes_on_the_results": {"notes": ["By Löwdin's projections, As's p orbital along the axis of Vzz holds 1.20 electrons, and the two across it 1.25 each on average. These counts move charge from anions to cations, so they compare only between sites with like neighbours, and to about 0.03 electron. In our tests an imbalance of under 0.2 electron followed the gradient poorly.", "At In1, In2 and Se, a coarser mesh of k-points may change the gradient by up to a quarter, or by 0.04 × 10²¹ V/m² where it is small."]}, "run_times": {"this_property": ["r²SCAN single point with electric field gradients (4 atoms, 10,400 k-points): 15 s on 16 vCPUs (AMD EPYC).", "r²SCAN single point with electric field gradients (4 atoms, 3,920 k-points): 28 s on 4 vCPUs (AMD EPYC).", "r²SCAN single point (4 atoms, 2,048 k-points): 19 s on 4 vCPUs (AMD EPYC).", "Together these used 7.1 vCPU-minutes."]}}